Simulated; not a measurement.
{"formula": "BaV2O5(SeO3)", "space_group": "Pnma", "property": "relaxed structure and ground state", "method": {"name": "PBE0", "program": "dft", "in_general": "The crystal is relaxed with density functional theory in a plane-wave PAW code, using PBE0, a hybrid functional with a quarter of exact exchange, with spin. DFT starts from a learned potential's guess (PET-MAD or PET-OMat) where that lies near the starting structure, and from the starting structure too where the guess goes far. A few collinear magnetic orders are tried wherever a moment survives, and the relaxation keeps the starting symmetry unless such an order lowers it. All this is at 0 K, for perfectly ordered crystals, without zero-point energy, spin–orbit coupling, a Hubbard U or long-range dispersion forces. Here r²SCAN relaxes each crystal first and searches its magnetic orders. PBE0 then relaxes it again on a coarser k-mesh, and its energy is corrected to the usual mesh by the change that r²SCAN shows between the two. In HSE06, where we tested it, that leaves an error of about 2 meV per atom in an insulator, and up to 20 in a metal. Where both functionals give a crystal no moments and a gap of over 0.15 eV, and r²SCAN shows that the coarser mesh displaces its structure, that is corrected in the same way.", "caveats": ["Here k is in the reciprocal axes of the conventional cell. PBE0 is meant for wide gaps. In our tests, those that it put under 5 eV were 0.5 eV too wide on average, though ZnO's and AgCl's were a little too narrow."]}, "values": {"volume_Å3_per_atom": 14.43, "density_g_per_cm3": 4.28, "band_gap_eV": 4.07, "least_direct_gap_eV": 4.12, "magnetic_order": "none"}, "structure": {"cell": {"a": 14.186, "b": 5.346, "c": 9.135}, "sites": [["Ba", "4c", 0.0779, 0.25, 0.2075], ["V", "4c", 0.2872, 0.25, 0.4471], ["V", "4c", 0.3355, 0.25, 0.0371], ["Se", "4c", 0.1042, 0.25, 0.7886], ["O", "4c", 0.2735, 0.25, 0.1902], ["O", "4c", 0.3045, 0.25, 0.6158], ["O", "4c", 0.4455, 0.25, 0.0819], ["O", "4c", 0.4891, 0.25, 0.7329], ["O", "8d", 0.1131, 0.0041, 0.9111], ["O", "8d", 0.1956, 0.0133, 0.429]], "relaxed_in": "PBE0", "starting_structure": "a measured one from the Crystallography Open Database", "before_relaxation": {"space_group": "Pnma", "cell": {"a": 13.929, "b": 5.379, "c": 8.985}, "sites": [["Ba", "4c", 0.0768, 0.25, 0.1924], ["V", "4c", 0.2851, 0.25, 0.4332], ["V", "4c", 0.3419, 0.25, 0.0232], ["Se", "4c", 0.1009, 0.25, 0.779], ["O", "4c", 0.2772, 0.25, 0.18], ["O", "4c", 0.3011, 0.25, 0.6082], ["O", "4c", 0.4542, 0.25, 0.073], ["O", "4c", 0.4826, 0.25, 0.74], ["O", "8d", 0.1099, 0.0047, 0.9034], ["O", "8d", 0.1913, 0.0127, 0.4135]]}}, "measured": ["Measured at an unlisted temperature: a = 13.929 Å, b = 5.379 Å and c = 8.985 Å (Yeon et al., Inorganic Chemistry, 2011; COD 4327889). The relaxed volume is 2.9% larger. In the measured cell, the relaxed fractional coordinates put every atom within 0.16 Å of its measured place."], "notes_on_the_results": {"notes": ["Relaxed BaV₂O₅(SeO₃): space group Pnma, 48 atoms in the primitive cell, 14.43 Å³ per atom, 4.28 g/cm³", "Neighbours: Ba has 12 O at 2.69 to 3.26 Å. V1 has 6 O (1 at 1.56, 4 at 1.82 to 1.99 and 1 at 2.35 Å) [VO₆ octahedron, uneven bonds, angles 81 to 102°]. V2 has 4 O (1 at 1.61, 1 at 1.65 and 2 at 1.78 Å) [VO₄ tetrahedron, uneven bonds, angles 105 to 112°]. Se has 3 O (1 at 1.65 and 2 at 1.73 Å) [SeO₃ trigonal pyramid]. O1 has 2 V at 1.65 and 2.35 Å (143° apart) and 1 Ba at 2.78 Å. O2 has 1 V at 1.56 Å and 2 Ba at 3.26 Å. O3 has 1 V at 1.61 Å and 1 Ba at 2.69 Å. O4 has 1 Se at 1.65 Å and 2 Ba at 2.85 Å. O5 has 1 Se at 1.73 Å, 1 V at 1.99 Å (Se–O–V 133°) and 2 Ba at 3.05 and 3.22 Å. O6 has 2 V at 1.78 and 1.82 Å (133° apart) and 1 Ba at 2.91 Å. The shortest V–V distance is 3.29 Å and Ba–V 3.69 Å.", "DFT ends in this structure both from the starting structure and from a learned potential's guess. Those two relaxations were in r²SCAN, from whose result PBE0 went on.", "Formation energy: −2.215 eV per atom, from bcc Ba (space group Im-3m), bcc V (space group Im-3m), trigonal Se (space group P3_121) and O₂ molecules.", "Magnetism: no moments.", "r²SCAN had relaxed the crystal to 14.17 Å³ per atom.", "Band gap (PBE0): 4.07 eV, indirect, from the zone-boundary point k = (0, 0.5, 0.5) to Γ. The least direct gap is 4.12 eV, at Γ. On this structure r²SCAN's gap is 2.19 eV, and its least direct gap is 2.24 eV. Here k is in the reciprocal axes of the conventional cell. PBE0 is meant for wide gaps. In our tests, those that it put under 5 eV were 0.5 eV too wide on average, though ZnO's and AgCl's were a little too narrow."]}, "run_times": {"this_calculation": ["The learned potential PET-OMat, first guess at the structure, which DFT may not use (48 atoms): 17 s on 4 vCPUs (AMD EPYC).", "r²SCAN single point, 4 runs (48 atoms): from 14 s to 29 s (both of those: 60 k-points) on 16 vCPUs, summing to 76 s.", "r²SCAN single point (48 atoms, 8 k-points): 25 s on 4 vCPUs (AMD EPYC).", "r²SCAN relaxation, 2 runs (48 atoms): 14 s (12 k-points, 8 steps) and 44 s (16 k-points, 10 steps) on 16 vCPUs (AMD EPYC).", "PBE0 relaxation (48 atoms, 8 k-points, 9 steps): 3.4 min on 32 vCPUs (AMD EPYC).", "r²SCAN single point with band energies, 2 runs (48 atoms, 16 k-points): 23 s (bands at 10 k-points) and 24 s (bands at 47 k-points) on 16 vCPUs.", "PBE0 single point with band energies (48 atoms, 20 k-points, bands at 1 k-point): 54 s on 32 vCPUs (AMD EPYC).", "Together these used 3.1 vCPU-hours."]}}